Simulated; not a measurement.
{"formula": "Cs5NbS4Br2", "space_group": "Amm2", "property": "Bader charges", "method": {"name": "r²SCAN+rVV10, with Bader's analysis of the density", "program": "our DFT code", "known_error": "In our tests on over 100 crystals, our DFT code's and VASP's mean charges of an element differed by 0.01 e in the median, and by about 0.3 e at most, in perchlorates, where our DFT code's match a calculation with all the electrons."}, "notes": ["A Bader charge is not an oxidation state: in a salt it's usually smaller, and in an alloy it also counts how the atoms share the space.", "Our own script averages the atoms' charges, and gives any maximum of the density on a bond between two like atoms of a non-metal or metalloid to those atoms.", "The remaining notes are on the crystal's structure and ground state.", "The gap in r²SCAN+rVV10 is typically 20 to 30% too narrow, by our tests."], "structure": {"cell": {"a": 10.505, "b": 11.506, "c": 8.184}, "sites": [["Cs", "2a", 0, 0, 0], ["Cs", "8f", 0.2701, 0.1865, 0.457], ["Nb", "2b", 0.5, 0, 0.9358], ["S", "4c", 0.321, 0, 0.0954], ["S", "4e", 0.5, 0.1582, 0.768], ["Br", "4d", 0, 0.2267, 0.7125]], "relaxed_in": "r²SCAN+rVV10", "starting_structure": "a calculated one from the Alexandria database"}, "values": {"mean_charges_e": {"Cs": 0.82, "Nb": 1.96, "S": -1.11, "Br": -0.83}, "mean_basin_volumes_Å3": {"Cs": 39.5, "Nb": 14.7, "S": 39.7, "Br": 44.6}}, "ground_state": {"method": "r²SCAN+rVV10", "program": "our DFT code", "energy_above_hull_meV_per_atom": 76, "magnetic_order": "none"}, "notes_on_the_results": {"notes": ["The basins leave out 7% of the cell, where the density is under 0.001 electrons per bohr³."]}, "run_times": {"this_property": ["Our DFT code, r²SCAN+rVV10 single point with Bader charges (12 atoms, 96 k-points): 61 s on 4 vCPUs (Intel Xeon)."]}}